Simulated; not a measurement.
{"formula": "K6Co3Cl14", "space_group": "P1", "property": "relaxed structure and formation energy", "method": {"name": "r²SCAN+U+rVV10 (U = 2.3 eV on Co)", "program": "dft", "known_error": "On oxides and halides with a U in our tests, it missed measured formation enthalpies by 0.03 eV per atom and volumes by 2% on average. Its competing phases and elements may have used any of our builds. Put on one zero, their energies agreed within 0.13 meV per atom in nine of ten, but about one magnetic run in fifty ended in another state."}, "notes": ["A learned potential took the relaxation's first steps, and DFT finished it. No distortion of lower symmetry was looked for, except any that an order of spins or orbitals brings, so the crystal may be unstable against one.", "The hull is built from a list of measured and predicted phases of these elements, in the same method. Most of those were relaxed by a learned potential and then loosely by DFT, which in a few left the potential's cell as it was.", "The energies of the metals with a U, and of O₂, F₂ and Cl₂, each have a shift that is fitted to measured formation enthalpies.", "A label such as K1 counts that element's sites, in the structure's order.", "The formation energy is relative to bcc K, Co's fitted energy and Cl₂'s fitted energy.", "Our list of phases has no other structure of this formula, so none was compared.", "In our tests on five chlorides and bromides, the gap in r²SCAN with a U was up to 1.5 eV too narrow.", "r²SCAN+U+rVV10 can choose the wrong magnetic order, or give one to a crystal that really has none.", "With a U, an order of the d orbitals can distort a crystal far more than it really does."], "caution": "Some of these results are doubtful; see the notes after them.", "structure": {"cell": {"a": 6.118, "b": 10.809, "c": 10.885, "alpha": 60.27, "beta": 89.55, "gamma": 89.61}, "sites": [["K", "1a", 0, 0, 0], ["K", "1a", 0.0003, 0.4899, 0.4131], ["K", "1a", 0.0091, 0.9036, 0.5065], ["K", "1a", 0.4629, 0.276, 0.2677], ["K", "1a", 0.4645, 0.7604, 0.8685], ["K", "1a", 0.4668, 0.3618, 0.7844], ["Co", "1a", 0.0423, 0.4658, 0.9747], ["Co", "1a", 0.5632, 0.7965, 0.3053], ["Co", "1a", 0.7052, 0.1316, 0.6403], ["Cl", "1a", 0.1632, 0.5552, 0.1134], ["Cl", "1a", 0.1644, 0.6063, 0.7476], ["Cl", "1a", 0.167, 0.2379, 0.0602], ["Cl", "1a", 0.2042, 0.7955, 0.3017], ["Cl", "1a", 0.4864, 0.0027, 0.5618], ["Cl", "1a", 0.4872, 0.052, 0.854], ["Cl", "1a", 0.4866, 0.3415, 0.5109], ["Cl", "1a", 0.6734, 0.4649, 0.9752], ["Cl", "1a", 0.6759, 0.7108, 0.1731], ["Cl", "1a", 0.682, 0.6684, 0.5213], ["Cl", "1a", 0.6847, 0.011, 0.2309], ["Cl", "1a", 0.9244, 0.2088, 0.4285], ["Cl", "1a", 0.9249, 0.2622, 0.7167], ["Cl", "1a", 0.9258, 0.9247, 0.7699]], "relaxed_in": "r²SCAN+U+rVV10 (U = 2.3 eV on Co)", "before_relaxation": {"source": "a calculated one from the Alexandria database", "space_group": "P3", "cell": {"a": 11.158, "c": 6.462}, "sites": [["K", "3d", 0.0305, 0.4608, 0], ["K", "3d", 0.2967, 0.2047, 0.5185], ["Co", "1a", 0, 0, 0.0882], ["Co", "1b", "1/3", "2/3", 0.5787], ["Co", "1c", "2/3", "1/3", 0.7341], ["Cl", "1a", 0, 0, 0.7443], ["Cl", "1b", "1/3", "2/3", 0.2346], ["Cl", "3d", 0.0681, 0.2114, 0.2115], ["Cl", "3d", 0.198, 0.7434, 0.7032], ["Cl", "3d", 0.4748, 0.2663, 0.9361], ["Cl", "3d", 0.5403, 0.1412, 0.5348]]}}, "values": {"formation_energy_eV_per_atom": -1.566, "energy_above_hull_meV_per_atom": 45, "band_gap_eV": 0.47, "gap_is_direct": false, "least_direct_gap_eV": 0.81, "density_g_per_cm3": 2.41, "volume_Å3_per_atom": 27.18, "magnetic_order": "ferrimagnetic", "kind_of_order_is_decided_in_this_method": false, "net_moment_μB_per_formula_unit": 5.0, "dimensions_of_bonding": 3, "is_polar": true, "nearest_neighbours_Å": {"Co–Cl": 2.17, "K–Cl": 3.0}, "neighbours": {"K1, K2, K3, K4, K5 and K6": "8 Cl at 3.00 to 3.68 Å", "Co1": "4 Cl (1 at 2.26 and 3 at 2.29 Å) [CoCl₄ tetrahedron]", "Co2": "4 Cl (1 at 2.17, 2 at 2.18 and 1 at 2.20 Å) [CoCl₄ tetrahedron]", "Co3": "6 Cl at 2.38 to 2.43 Å [CoCl₆ octahedron]", "Cl1, Cl2, Cl3, Cl4, Cl8, Cl9, Cl10 and Cl11": "1 Co at 2.17 to 2.29 Å and 3 K at 3.08 to 3.39 Å", "Cl5, Cl6 and Cl7": "1 Co at 2.38 to 2.43 Å and 4 K at 3.05 to 3.51 Å", "Cl12, Cl13 and Cl14": "1 Co at 2.38 to 2.42 Å and 4 K (3 at 3.00 to 3.22 and 1 at 3.62 to 3.68 Å)"}, "shortest_distances_of_other_pairs_Å": {"K–Co": 3.81}, "lowest_mixture_of_other_formulas": [{"formula": "KCoCl3", "space_group": "Pnma", "share_of_atoms": 0.652, "formation_energy_eV_per_atom": -1.556, "structure_is_by_analogy": true}, {"formula": "KCl3", "space_group": "Pnma", "share_of_atoms": 0.174, "formation_energy_eV_per_atom": -1.197, "structure_is_from": "our own calculations"}, {"formula": "KCl", "space_group": "Fm-3m", "share_of_atoms": 0.174, "formation_energy_eV_per_atom": -2.232, "structure_is_from": "the Materials Project"}], "energy_above_that_mixture_meV_per_atom": 45}, "notes_on_the_results": {"notes": ["The crystal's relaxation began in space group P3 with 23 atoms in the primitive cell, and didn't keep that symmetry.", "The magnetic order is undecided, since the lowest states are too close to rank with confidence.", "Occupations of the d shells' natural orbitals, out of 1 for each spin, with U = 2.3 eV on Co: Co1, majority 1.00 × 5 and minority 0.99 × 2, 0.11, 0.10 × 2; Co2, majority 1.00 × 5 and minority 1.00, 0.37, 0.35, 0.22, 0.19; Co3, majority 1.00 × 5 and minority 1.00, 0.47, 0.40, 0.09, 0.08.", "The electrons with a U may settle in several states, and this is the lowest that a search found in this cell. The orbitals with a U have less symmetry than the starting structure, and the atoms were free to follow.", "The band gap runs from the top of the valence bands at Γ in the majority spin to the bottom of the conduction bands at the zone-boundary point k = (0.5, 0.5, 0.5) in the other. The least direct gap within one spin lies at the zone-boundary point k = (0, 0.5, 0). Here k is in the reciprocal axes of the conventional cell."]}, "run_times": {"relaxation_and_ground_state": ["The learned potential PET-OMat, first guess at the structure, which DFT may not use (23 atoms): 14 s on 4 vCPUs (AMD EPYC).", "r²SCAN+U+rVV10 single point, 4 runs (23 atoms, 16 k-points, spin-polarised): 2.5 to 22 min each on 16 vCPUs (Intel Xeon), summing to 49 min.", "r²SCAN+U+rVV10 search for the lowest filling of the orbitals (23 atoms, 9 k-points, spin-polarised, light settings): 47 min on 4 vCPUs (Intel Xeon).", "r²SCAN+U+rVV10 search for the lowest filling of the orbitals, 4 runs (23 atoms, 8 k-points, spin-polarised, light settings): 54 s to 26 min each on 16 vCPUs (Intel Xeon), summing to 47 min.", "r²SCAN+U+rVV10 relaxation, 5 runs (23 atoms, spin-polarised): from 89 s (36 k-points, 7 steps) to 14 min (72 k-points, 12 steps) on 16 vCPUs, summing to 23 min.", "r²SCAN+U+rVV10 single point, 45 runs: from 19 s (23 atoms, 12 k-points, spin-polarised, light settings) to 8.1 min (46 atoms, 36 k-points, spin-polarised) on 16 vCPUs, summing to 62 min.", "r²SCAN+U+rVV10 relaxation, 8 runs (23 atoms, spin-polarised): from 1.7 min (72 k-points, 2 steps) to 5.5 min (36 k-points, 9 steps) on 16 vCPUs (Intel Xeon), summing to 23 min.", "r²SCAN+U+rVV10 single point, 15 runs (spin-polarised): from 12 s (23 atoms, 12 k-points, light settings) to 3.4 min (46 atoms, 36 k-points) on 16 vCPUs (Intel Xeon), summing to 15 min.", "r²SCAN+U+rVV10 single point with band energies, 2 runs (23 atoms, 72 k-points, spin-polarised): 1.9 min (bands at 51 k-points) and 4.5 min (bands at 148 k-points) on 16 vCPUs (Intel Xeon).", "Together these used 63 vCPU-hours."]}}